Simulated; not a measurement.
{"material": "Pd₅B₂ on Si(001)", "family": "metallic compounds on silicon and germanium", "design": {"semiconductor": "Si", "face": "(001)", "contact": "Pd5B2"}, "name": "Pd₅B₂ on Si(001)", "semiconductor": "Si", "semiconductor_face": "(001)", "contact": "Pd5B2", "contact_structure": "relaxed from COD 1525620", "contact_space_group": "C2/c", "spin": "none, so any magnetic order is left out", "terminating_element": null, "segregated_element": null, "method": "Periodic cells of alternating semiconductor and contact, each with two interfaces and its own orientation of the contact, which takes the strain. The learned potential PET-MAD chose each cell's endings and arrangement. Our DFT code then relaxed all but the semiconductor's middle in r²SCAN (PAW, 480 eV). A barrier joins r²SCAN's Fermi level to the bulk's HSE06 band edges through the electrostatic potential in that middle, with spin–orbit coupling in the valence edge. It and the interface energy are means of the cell's two interfaces. The interface energy is against the bulk semiconductor and the strained contact, whose strain energy is the learned potential's, at the chemical potentials given, and against the pure element for any added atoms. A relaxation has settled once its forces are under 0.12 eV/Å and the next step promises under 0.03 eV, or once they are under 0.35 eV/Å and two steps have gained under 0.03 eV.", "check_against_measurements": {"summary": "This method failed its comparison with measurements on such contacts. Against published barriers of 12 compound contacts on Si and Ge, half of them sputtered nitrides and most with one reading, it was 0.30 eV off (root mean square). The difference between two contacts was 0.36 eV off, which is worse than the 0.26 eV of predicting none, and had the right sign in only 7 of 18 pairs that differ by 0.2 eV or more. Three of the nitrides, including the worst miss, had an amorphous layer at the interface, which the calculation lacks, but it fails without them too. SiGe and interface energies are unchecked. So these values are this method's, and aren't known to be a real contact's.", "properties": {}}, "notes": ["every interface is clean and at 0 K; the search lets the outer 3 to 4 Å of each crystal mix, which for a reactive metal can take up most or all of the contact, as that may be only 11 Å thick", "the search is short and can miss the lowest arrangement, and the barriers have no image lowering or band bending", "the k-mesh is shifted to leave out the zone's centre, so states at a band's very edge aren't sampled; a negative barrier means that the Fermi level lies in the band, and its size is rough", "VASP supplied the band edges' small steps from the k-mesh to the true extrema, and the spin–orbit shift"], "caution": "Some of these results are doubtful; see the notes after them.", "electron_barrier_eV": 0.6, "hole_barrier_eV": 0.52, "hse06_band_gap_eV": 1.12, "interface_energy_J_per_m2": 0.11, "values_are": "means over the cells", "cells_without_a_result": 0, "barrier_standard_error_eV": 0.08, "barrier_standard_error_is": "from the 0.14 eV by which such a contact's cells usually scatter", "chemical_potentials_against_the_elements_eV": {"Si": 0.0, "Pd": -0.19, "B": -0.47}, "cells": [{"contact_face": "(110)", "contact_strains_percent": [5.3, -0.2], "area_angstrom2": 118.4, "formula": "B24Pd80Si144", "electron_barrier_eV": 0.57, "hole_barrier_eV": 0.55, "interface_energy_J_per_m2": -0.0, "depth_of_the_deepest_atom_whose_bonding_differs_from_the_bulks_angstrom": 4.0, "k_mesh": [4, 2, 1], "largest_force_eV_per_angstrom": 0.113, "relaxation_settled": true, "thickest_mixed_layer_angstrom": 3.5, "contact_atoms": 104, "contact_atoms_over_3.6_angstrom_from_the_semiconductors": 47, "structure_from_the_learned_potential": {"lattice_angstrom": [[-3.846, 7.693, 0.0], [-11.539, -7.693, 0.0], [3.547, 6.91, 35.283]], "species": ["Pd", "B", "Pd", "Pd", "B", "B", "B", "Pd", "Pd", "Pd", "B", "Pd", "Pd", "B", "Pd", "Pd", "Pd", "Pd", "Pd", "Pd", "Pd", "Pd", "Pd", "Si", "Pd", "Si", "Pd", "Si", "Pd", "Pd", "Si", "Si", "Pd", "Si", "Pd", "Si", "Pd", "Si", "Pd", "Si", "Si", "Si", "Si", "Si", "Si", "Si", "Si", "Si", "Si", "Si", "Si", "Si", "Si", "Si", "Si", "Si", "Si", "Si", "Si", "Si", "Si", "Si", "Si", "Si", "Si", "Si", "Si", "Si", "Si", "Si", "Si", "Si", "Si", "Si", "Si", "Si", "Si", "Si", "Si", "Si", "Si", "Si", "Si", "Si", "Si", "Si", "Si", "Si", "Si", "Si", "Si", "Si", "Si", "Si", "Si", "Si", "Si", "Si", "Si", "Si", "Si", "Si", "Si", "Si", "Si", "Si", "Si", "Si", "Si", "Si", "Si", "Si", "Si", "Si", "Si", "Si", "Si", "Si", "Si", "Si", "Si", "Si", "Si", "Si", "Si", "Si", "Si", "Si", "Si", "Si", "Si", "Si", "Si", "Si", "Si", "Si", "Si", "Si", "Si", "Si", "Si", "Si", "Si", "Si", "Si", "Si", "Si", "Si", "Si", "Si", "Si", "Si", "Si", "Si", "Si", "Si", "Si", "Si", "Si", "Si", "Si", "Si", "Si", "Si", "Si", "Pd", "Si", "Si", "Si", "Si", "Si", "Pd", "Si", "Si", "Pd", "Si", "Pd", "Si", "Pd", "Pd", "Pd", "Pd", "Pd", "Pd", "Pd", "Pd", "Pd", "Si", "Pd", "Pd", "Pd", "Pd", "B", "Pd", "Pd", "B", "Pd", "Pd", "Pd", "B", "Pd", "B", "Pd", "B", "Pd", "B", "Pd", "Pd", "Pd", "B", "B", "B", "Pd", "Pd", "Pd", "Pd", "Pd", "Pd", "B", "B", "B", "Pd", "Pd", "Pd", "Pd", "Pd", "Pd", "Pd", "Pd", "Pd", "Pd", "Pd", "Pd", "B", "B", "B", "Pd", "Pd", "Pd", "Pd", "Pd", "Pd", "B", "B", "B", "Pd", "Pd", "Pd"], "cartesian_positions_angstrom": [[-3.56, 5.249, -15.114], [-2.831, 2.899, -15.17], [-8.594, -5.007, -15.077], [-6.077, 0.084, -15.055], [-5.373, -2.134, -15.025], [-11.806, 0.287, -14.897], [-9.277, -2.912, -14.798], [-7.278, 4.187, -14.934], [-12.326, -6.168, -14.831], [-9.679, -0.909, -14.484], [-3.845, 7.317, -14.229], [-1.959, -1.094, -14.114], [-8.04, 1.631, -14.06], [-5.844, 1.903, -14.004], [-3.696, 1.265, -13.913], [-6.033, -3.888, -13.839], [-10.757, -3.925, -13.756], [-12.318, -1.385, -13.649], [-2.181, 3.585, -13.18], [-11.095, 1.218, -13.079], [-13.938, 0.891, -13.14], [-5.248, 3.722, -13.166], [-4.56, -1.563, -13.037], [-8.208, -3.82, -12.885], [-7.302, -1.541, -12.747], [-7.7, 3.907, -12.613], [-3.563, 6.007, -12.512], [-8.945, 0.173, -12.443], [-1.285, 0.962, -12.189], [-5.97, 0.935, -12.143], [-3.483, 0.154, -11.736], [-11.947, -3.831, -11.634], [-9.721, -1.973, -11.596], [-12.365, -0.163, -11.476], [-9.14, 2.326, -11.386], [-3.723, 3.765, -11.401], [-9.581, -4.739, -11.25], [-14.749, 0.055, -11.005], [-6.539, 3.425, -10.674], [-3.804, -1.99, -10.511], [-11.48, 1.778, -10.423], [-7.603, -1.237, -10.348], [-11.735, -1.999, -10.166], [-11.709, -5.658, -10.094], [-3.819, 1.831, -10.102], [-7.539, 1.167, -10.058], [-3.779, 5.685, -10.015], [-5.705, -1.905, -9.042], [-9.602, -1.869, -9.007], [-5.837, 5.736, -8.933], [-9.609, 1.901, -8.939], [-9.583, -5.684, -8.904], [-5.709, 1.849, -8.714], [-1.976, 1.933, -8.659], [-13.469, -1.958, -8.63], [-5.774, -3.822, -7.617], [-9.651, -0.006, -7.547], [-9.572, -3.769, -7.546], [-5.81, 3.855, -7.483], [-5.73, -0.111, -7.46], [-13.454, 0.075, -7.484], [-1.934, -0.062, -7.465], [-1.918, 3.831, -7.315], [-3.831, -0.017, -6.094], [-3.892, 3.852, -6.084], [-15.385, 0.0, -6.127], [-11.47, -3.841, -6.102], [-11.537, 0.013, -6.126], [-7.661, -3.832, -6.163], [-7.708, -0.016, -6.155], [-7.74, 3.85, -6.152], [-3.846, 1.923, -4.76], [-3.846, 5.77, -4.76], [-11.539, -5.77, -4.76], [-11.539, -1.923, -4.76], [-11.539, 1.923, -4.76], [-7.693, -1.923, -4.76], [-7.693, 1.923, -4.76], [-3.846, -1.923, -4.76], [-5.77, 5.77, -3.4], [-1.923, 1.923, -3.4], [-13.462, -1.923, -3.4], [-9.616, -5.77, -3.4], [-9.616, -1.923, -3.4], [-9.616, 1.923, -3.4], [-5.77, -1.923, -3.4], [-5.77, 1.923, -3.4], [-1.923, 0.0, -2.04], [-1.923, 3.846, -2.04], [-13.462, 0.0, -2.04], [-9.616, -3.846, -2.04], [-9.616, 0.0, -2.04], [-9.616, 3.846, -2.04], [-5.77, 0.0, -2.04], [-5.77, 3.846, -2.04], [-3.846, 3.846, -0.68], [-15.386, 0.0, -0.68], [-11.539, -3.846, -0.68], [-11.539, 0.0, -0.68], [-7.693, -3.846, -0.68], [-7.693, 0.0, -0.68], [-7.693, 3.846, -0.68], [-3.846, 0.0, -0.68], [-3.846, 5.77, 0.68], [-11.539, -5.77, 0.68], [-11.539, -1.923, 0.68], [-11.539, 1.923, 0.68], [-7.693, -1.923, 0.68], [-7.693, 1.923, 0.68], [-3.846, -1.923, 0.68], [-3.846, 1.923, 0.68], [-1.923, 1.923, 2.04], [-13.462, -1.923, 2.04], [-9.616, -5.77, 2.04], [-9.616, -1.923, 2.04], [-9.616, 1.923, 2.04], [-5.77, -1.923, 2.04], [-5.77, 1.923, 2.04], [-5.77, 5.77, 2.04], [-1.923, 3.846, 3.4], [-13.462, 0.0, 3.4], [-9.616, -3.846, 3.4], [-9.616, 0.0, 3.4], [-9.616, 3.846, 3.4], [-5.77, 0.0, 3.4], [-5.77, 3.846, 3.4], [-1.923, 0.0, 3.4], [-3.846, 7.693, 4.76], [-11.539, -3.846, 4.76], [-11.539, 0.0, 4.76], [-7.693, -3.846, 4.76], [-7.693, 0.0, 4.76], [-7.693, 3.846, 4.76], [-3.846, 0.0, 4.76], [-3.846, 3.846, 4.76], [-11.567, -5.788, 6.139], [-11.576, -1.924, 6.128], [-11.586, 1.92, 6.095], [-7.696, -1.92, 6.113], [-7.634, 1.919, 6.104], [-3.818, -1.911, 6.119], [-3.832, 1.917, 6.15], [-3.847, 5.782, 6.141], [-9.609, 1.939, 7.326], [-5.75, -1.914, 7.441], [-9.637, -1.971, 7.444], [-9.648, -5.82, 7.498], [-5.759, 5.862, 7.524], [-13.487, -1.919, 7.544], [-1.929, 1.876, 7.552], [-5.74, 1.91, 7.556], [-9.618, 0.036, 8.643], [-9.564, 3.822, 8.685], [-5.736, 3.941, 8.858], [-1.94, 3.822, 8.866], [-9.655, -3.899, 8.842], [-5.688, -0.085, 8.938], [-13.501, -0.007, 8.97], [-1.992, -0.002, 9.037], [-7.772, -0.015, 10.051], [-7.61, -4.02, 10.022], [-11.421, 0.118, 10.122], [-7.736, 3.889, 10.166], [-3.827, 3.764, 10.283], [-11.578, -3.773, 10.258], [-5.827, 1.948, 10.356], [-11.596, -7.461, 10.442], [-3.881, 0.018, 10.575], [-8.483, -2.084, 10.973], [-8.098, 1.926, 11.436], [-10.932, -1.798, 11.412], [-10.33, -5.403, 11.603], [-11.385, 1.952, 11.607], [-1.198, 2.021, 11.742], [-13.321, -0.449, 11.715], [-4.373, -2.228, 11.88], [-3.552, 2.022, 11.894], [-3.077, 5.147, 12.065], [-6.628, -3.1, 12.194], [-5.663, 4.418, 12.237], [-8.208, -0.391, 12.521], [-4.394, 7.018, 12.649], [-12.315, -3.333, 12.764], [-3.22, -0.542, 13.013], [-9.388, -2.986, 13.031], [-6.498, 1.797, 13.135], [-9.579, 2.002, 13.208], [-10.745, -6.735, 13.739], [-12.413, 1.908, 13.761], [-10.906, -0.729, 13.699], [-8.02, 4.281, 13.973], [-1.581, 1.775, 14.024], [-5.448, 3.348, 14.051], [-5.866, -1.061, 14.008], [-3.426, 3.972, 14.08], [-7.804, -1.824, 14.099], [-13.542, -1.27, 14.425], [-4.352, 1.414, 14.771], [-7.084, -3.652, 14.887], [-11.435, -2.549, 14.758], [-5.596, 5.37, 15.001], [-2.418, -0.002, 14.996], [-10.747, -4.612, 14.981], [-8.746, 2.576, 15.148], [-8.027, 0.33, 15.133], [-12.139, 0.289, 15.054], [-0.283, -0.05, 15.643], [-9.266, -2.204, 15.665], [-6.605, 2.734, 15.766], [-8.824, -4.359, 15.932], [-5.87, 0.286, 15.683], [-3.469, 5.485, 15.741], [-10.406, 1.439, 15.885], [-3.915, -1.045, 16.036], [-12.957, -3.494, 15.978], [-11.538, -1.08, 16.493], [-8.803, 3.998, 16.731], [-2.37, 1.401, 16.704], [-12.105, -5.221, 16.909], [-9.462, -0.264, 16.842], [-6.832, 4.788, 16.798], [-13.178, 1.25, 16.574], [-6.704, -1.427, 16.805], [-4.224, 3.747, 16.87], [-14.189, -1.488, 17.57], [-7.629, -4.175, 17.63], [-5.22, 0.994, 17.601], [-10.499, -3.94, 17.615], [-8.12, 1.241, 17.691], [-5.475, 6.239, 17.7], [-11.563, -6.665, 18.394], [-9.028, -1.517, 18.464], [-6.502, 3.539, 18.597], [-12.84, -0.007, 18.382], [-6.238, -2.682, 18.455], [-3.68, 2.278, 18.324], [-1.9, 3.342, 18.579], [-10.831, 0.7, 18.547], [-4.274, -1.847, 18.733], [-2.824, 0.59, 19.357], [-11.883, -1.863, 19.152], [-9.208, 3.286, 19.433], [-4.645, 6.993, 19.515], [-9.795, -3.259, 19.518], [-7.122, 1.607, 19.509], [-9.152, -5.692, 19.497], [-6.513, -0.611, 19.552], [-3.99, 4.73, 19.664]]}, "structure_relaxed_in_r2scan": {"lattice_angstrom": [[-3.846, 7.693, 0.0], [-11.539, -7.693, 0.0], [3.499, 6.877, 35.272]], "species": ["Pd", "B", "Pd", "Pd", "B", "B", "B", "Pd", "Pd", "Pd", "B", "Pd", "Pd", "B", "Pd", "Pd", "Pd", "Pd", "Pd", "Pd", "Pd", "Pd", "Pd", "Si", "Pd", "Si", "Pd", "Si", "Pd", "Pd", "Si", "Si", "Pd", "Si", "Pd", "Si", "Pd", "Si", "Pd", "Si", "Si", "Si", "Si", "Si", "Si", "Si", "Si", "Si", "Si", "Si", "Si", "Si", "Si", "Si", "Si", "Si", "Si", "Si", "Si", "Si", "Si", "Si", "Si", "Si", "Si", "Si", "Si", "Si", "Si", "Si", "Si", "Si", "Si", "Si", "Si", "Si", "Si", "Si", "Si", "Si", "Si", "Si", "Si", "Si", "Si", "Si", "Si", "Si", "Si", "Si", "Si", "Si", "Si", "Si", "Si", "Si", "Si", "Si", "Si", "Si", "Si", "Si", "Si", "Si", "Si", "Si", "Si", "Si", "Si", "Si", "Si", "Si", "Si", "Si", "Si", "Si", "Si", "Si", "Si", "Si", "Si", "Si", "Si", "Si", "Si", "Si", "Si", "Si", "Si", "Si", "Si", "Si", "Si", "Si", "Si", "Si", "Si", "Si", "Si", "Si", "Si", "Si", "Si", "Si", "Si", "Si", "Si", "Si", "Si", "Si", "Si", "Si", "Si", "Si", "Si", "Si", "Si", "Si", "Si", "Si", "Si", "Si", "Si", "Si", "Si", "Pd", "Si", "Si", "Si", "Si", "Si", "Pd", "Si", "Si", "Pd", "Si", "Pd", "Si", "Pd", "Pd", "Pd", "Pd", "Pd", "Pd", "Pd", "Pd", "Pd", "Si", "Pd", "Pd", "Pd", "Pd", "B", "Pd", "Pd", "B", "Pd", "Pd", "Pd", "B", "Pd", "B", "Pd", "B", "Pd", "B", "Pd", "Pd", "Pd", "B", "B", "B", "Pd", "Pd", "Pd", "Pd", "Pd", "Pd", "B", "B", "B", "Pd", "Pd", "Pd", "Pd", "Pd", "Pd", "Pd", "Pd", "Pd", "Pd", "Pd", "Pd", "B", "B", "B", "Pd", "Pd", "Pd", "Pd", "Pd", "Pd", "B", "B", "B", "Pd", "Pd", "Pd"], "cartesian_positions_angstrom": [[-3.535, 5.288, -15.14], [-2.776, 2.871, -15.17], [-8.581, -4.971, -15.085], [-6.044, 0.135, -15.06], [-5.362, -2.101, -15.022], [-11.764, 0.303, -14.913], [-9.228, -2.88, -14.771], [-7.275, 4.186, -14.918], [-12.323, -6.173, -14.797], [-9.666, -0.865, -14.475], [-3.785, 7.308, -14.208], [-1.911, -1.065, -14.057], [-8.029, 1.634, -14.022], [-5.795, 1.917, -13.949], [-3.684, 1.262, -13.881], [-6.024, -3.86, -13.827], [-10.721, -3.926, -13.75], [-12.328, -1.361, -13.65], [-2.182, 3.59, -13.211], [-11.089, 1.21, -13.078], [-13.938, 0.884, -13.059], [-5.304, 3.766, -13.115], [-4.574, -1.532, -13.031], [-8.19, -3.835, -12.846], [-7.304, -1.569, -12.691], [-7.713, 3.955, -12.57], [-3.488, 5.953, -12.512], [-8.901, 0.182, -12.402], [-1.268, 1.036, -12.16], [-5.983, 0.932, -12.109], [-3.426, 0.138, -11.736], [-11.984, -3.869, -11.643], [-9.815, -1.913, -11.636], [-12.347, -0.201, -11.468], [-9.19, 2.347, -11.389], [-3.711, 3.699, -11.404], [-9.618, -4.644, -11.195], [-14.808, -0.023, -10.967], [-6.655, 3.48, -10.557], [-3.865, -1.968, -10.503], [-11.527, 1.762, -10.433], [-7.657, -1.25, -10.303], [-11.753, -2.051, -10.147], [-11.669, -5.708, -10.087], [-3.723, 1.797, -10.076], [-7.581, 1.149, -10.052], [-3.806, 5.618, -10.016], [-5.742, -1.916, -9.035], [-9.626, -1.875, -8.991], [-5.859, 5.722, -8.949], [-9.62, 1.905, -8.932], [-9.558, -5.684, -8.886], [-5.666, 1.845, -8.781], [-1.917, 1.925, -8.626], [-13.493, -1.977, -8.63], [-5.773, -3.826, -7.605], [-9.676, -0.007, -7.542], [-9.571, -3.773, -7.534], [-5.813, 3.837, -7.507], [-5.754, -0.1, -7.482], [-13.456, 0.062, -7.485], [-1.931, -0.086, -7.464], [-1.917, 3.824, -7.298], [-3.846, -0.015, -6.106], [-3.902, 3.85, -6.087], [-15.385, -0.006, -6.125], [-11.469, -3.84, -6.095], [-11.547, 0.01, -6.12], [-7.663, -3.832, -6.155], [-7.722, -0.012, -6.162], [-7.732, 3.845, -6.152], [-3.846, 1.923, -4.76], [-3.846, 5.77, -4.76], [-11.539, -5.77, -4.76], [-11.539, -1.923, -4.76], [-11.539, 1.923, -4.76], [-7.693, -1.923, -4.76], [-7.693, 1.923, -4.76], [-3.846, -1.923, -4.76], [-5.77, 5.77, -3.4], [-1.923, 1.923, -3.4], [-13.462, -1.923, -3.4], [-9.616, -5.77, -3.4], [-9.616, -1.923, -3.4], [-9.616, 1.923, -3.4], [-5.77, -1.923, -3.4], [-5.77, 1.923, -3.4], [-1.923, 0.0, -2.04], [-1.923, 3.846, -2.04], [-13.462, 0.0, -2.04], [-9.616, -3.846, -2.04], [-9.616, 0.0, -2.04], [-9.616, 3.846, -2.04], [-5.77, 0.0, -2.04], [-5.77, 3.846, -2.04], [-3.846, 3.846, -0.68], [-15.386, 0.0, -0.68], [-11.539, -3.846, -0.68], [-11.539, 0.0, -0.68], [-7.693, -3.846, -0.68], [-7.693, 0.0, -0.68], [-7.693, 3.846, -0.68], [-3.846, 0.0, -0.68], [-3.846, 5.77, 0.68], [-11.539, -5.77, 0.68], [-11.539, -1.923, 0.68], [-11.539, 1.923, 0.68], [-7.693, -1.923, 0.68], [-7.693, 1.923, 0.68], [-3.846, -1.923, 0.68], [-3.846, 1.923, 0.68], [-1.923, 1.923, 2.04], [-13.462, -1.923, 2.04], [-9.616, -5.77, 2.04], [-9.616, -1.923, 2.04], [-9.616, 1.923, 2.04], [-5.77, -1.923, 2.04], [-5.77, 1.923, 2.04], [-5.77, 5.77, 2.04], [-1.923, 3.846, 3.4], [-13.462, 0.0, 3.4], [-9.616, -3.846, 3.4], [-9.616, 0.0, 3.4], [-9.616, 3.846, 3.4], [-5.77, 0.0, 3.4], [-5.77, 3.846, 3.4], [-1.923, 0.0, 3.4], [-3.846, 7.693, 4.76], [-11.539, -3.846, 4.76], [-11.539, 0.0, 4.76], [-7.693, -3.846, 4.76], [-7.693, 0.0, 4.76], [-7.693, 3.846, 4.76], [-3.846, 0.0, 4.76], [-3.846, 3.846, 4.76], [-11.567, -5.788, 6.137], [-11.578, -1.928, 6.13], [-11.58, 1.922, 6.089], [-7.706, -1.926, 6.112], [-7.629, 1.919, 6.102], [-3.822, -1.913, 6.121], [-3.829, 1.919, 6.148], [-3.845, 5.783, 6.142], [-9.606, 1.94, 7.324], [-5.761, -1.91, 7.434], [-9.644, -1.986, 7.452], [-9.641, -5.825, 7.482], [-5.759, 5.867, 7.521], [-13.487, -1.916, 7.546], [-1.928, 1.88, 7.555], [-5.734, 1.907, 7.538], [-9.621, 0.034, 8.636], [-9.564, 3.822, 8.686], [-5.722, 3.941, 8.836], [-1.947, 3.829, 8.878], [-9.66, -3.929, 8.843], [-5.685, -0.091, 8.923], [-13.503, 0.005, 8.959], [-1.984, 0.006, 9.051], [-7.772, -0.015, 10.033], [-7.61, -4.002, 10.042], [-11.416, 0.126, 10.114], [-7.718, 3.92, 10.153], [-3.826, 3.745, 10.306], [-11.575, -3.758, 10.265], [-5.814, 1.982, 10.322], [-11.575, -7.437, 10.427], [-3.893, 0.006, 10.55], [-8.457, -2.044, 10.963], [-8.067, 1.937, 11.414], [-10.905, -1.787, 11.401], [-10.375, -5.432, 11.591], [-11.344, 1.945, 11.595], [-1.25, 2.074, 11.708], [-13.318, -0.454, 11.689], [-4.428, -2.207, 11.856], [-3.587, 1.971, 11.925], [-3.079, 5.19, 12.083], [-6.645, -3.106, 12.222], [-5.56, 4.403, 12.229], [-8.194, -0.355, 12.522], [-4.39, 7.085, 12.652], [-12.315, -3.295, 12.76], [-3.221, -0.564, 13.021], [-9.391, -2.982, 13.011], [-6.456, 1.772, 13.12], [-9.536, 2.017, 13.193], [-10.722, -6.719, 13.795], [-12.401, 1.922, 13.736], [-10.875, -0.73, 13.673], [-7.99, 4.31, 13.946], [-1.561, 1.793, 14.008], [-5.447, 3.342, 14.047], [-5.86, -1.085, 14.034], [-3.399, 3.952, 14.084], [-7.804, -1.823, 14.076], [-13.545, -1.263, 14.411], [-4.343, 1.414, 14.786], [-7.069, -3.656, 14.878], [-11.458, -2.541, 14.762], [-5.571, 5.341, 14.996], [-2.42, 0.005, 14.943], [-10.716, -4.588, 14.984], [-8.75, 2.608, 15.134], [-8.003, 0.318, 15.15], [-12.118, 0.287, 15.033], [-0.291, -0.079, 15.65], [-9.236, -2.208, 15.664], [-6.623, 2.73, 15.751], [-8.793, -4.368, 15.921], [-5.871, 0.268, 15.68], [-3.453, 5.468, 15.73], [-10.399, 1.421, 15.876], [-3.888, -1.058, 16.015], [-12.952, -3.508, 15.956], [-11.528, -1.094, 16.482], [-8.806, 4.02, 16.71], [-2.347, 1.374, 16.706], [-12.126, -5.184, 16.966], [-9.451, -0.254, 16.854], [-6.8, 4.769, 16.776], [-13.18, 1.23, 16.577], [-6.71, -1.441, 16.844], [-4.236, 3.725, 16.867], [-14.169, -1.523, 17.563], [-7.619, -4.243, 17.614], [-5.217, 0.984, 17.564], [-10.506, -3.929, 17.639], [-8.109, 1.269, 17.708], [-5.489, 6.262, 17.712], [-11.566, -6.63, 18.405], [-9.049, -1.498, 18.479], [-6.524, 3.593, 18.6], [-12.86, -0.016, 18.385], [-6.259, -2.721, 18.453], [-3.673, 2.25, 18.273], [-1.935, 3.375, 18.553], [-10.842, 0.666, 18.539], [-4.327, -1.84, 18.723], [-2.844, 0.61, 19.356], [-11.887, -1.871, 19.196], [-9.223, 3.255, 19.414], [-4.676, 7.035, 19.53], [-9.851, -3.233, 19.53], [-7.201, 1.661, 19.562], [-9.146, -5.692, 19.524], [-6.534, -0.557, 19.571], [-4.012, 4.77, 19.656]]}}, {"contact_face": "(110)", "contact_strains_percent": [3.5, -4.9], "area_angstrom2": 74.0, "formula": "B19Pd59Si89", "electron_barrier_eV": 0.62, "hole_barrier_eV": 0.5, "interface_energy_J_per_m2": 0.04, "rough_electron_barriers_at_the_semiconductors_upper_and_lower_faces_from_the_field_in_its_middle_eV": [0.76, 0.47], "k_mesh": [6, 2, 1], "largest_force_eV_per_angstrom": 0.048, "relaxation_settled": true, "thickest_mixed_layer_angstrom": 1.6, "contact_atoms": 78, "contact_atoms_over_3.6_angstrom_from_the_semiconductors": 44, "structure_from_the_learned_potential": {"lattice_angstrom": [[3.846, 3.846, 0.0], [-11.539, 7.693, 0.0], [-3.209, 3.828, 37.347]], "species": ["Pd", "Pd", "B", "Pd", "Pd", "B", "B", "Pd", "B", "Pd", "Pd", "Pd", "Pd", "B", "Pd", "Pd", "Pd", "Pd", "Pd", "Pd", "Pd", "Si", "Si", "Si", "Si", "Si", "Pd", "Si", "Si", "Si", "Si", "Si", "Si", "Si", "Si", "Si", "Si", "Si", "Si", "Si", "Si", "Si", "Si", "Si", "Si", "Si", "Si", "Si", "Si", "Si", "Si", "Si", "Si", "Si", "Si", "Si", "Si", "Si", "Si", "Si", "Si", "Si", "Si", "Si", "Si", "Si", "Si", "Si", "Si", "Si", "Si", "Si", "Si", "Si", "Si", "Si", "Si", "Si", "Si", "Si", "Si", "Si", "Si", "Si", "Si", "Si", "Si", "Si", "Si", "Si", "Si", "Si", "Si", "Si", "Si", "Si", "Si", "Si", "Si", "Si", "Si", "Si", "Si", "Si", "Si", "Si", "Pd", "Si", "Pd", "Pd", "Si", "Pd", "Si", "Pd", "Pd", "Pd", "Si", "Si", "Pd", "Pd", "Pd", "B", "B", "Pd", "Pd", "Pd", "Pd", "B", "B", "Pd", "Pd", "Pd", "Pd", "B", "B", "Pd", "Pd", "Pd", "Pd", "Pd", "Pd", "B", "B", "Pd", "Pd", "Pd", "Pd", "B", "B", "Pd", "Pd", "Pd", "Pd", "Pd", "Pd", "B", "B", "Pd", "Pd", "Pd", "Pd", "B", "B", "Pd", "Pd", "Pd", "Pd"], "cartesian_positions_angstrom": [[2.852, 3.585, -14.22], [-2.882, 7.415, -14.176], [-7.113, 9.478, -13.974], [-1.099, 3.555, -13.936], [-7.04, 7.237, -13.962], [-1.356, 5.74, -13.932], [1.008, 3.103, -13.228], [-4.945, 8.925, -13.188], [-4.681, 6.736, -13.254], [0.975, 5.264, -13.126], [-3.186, 5.024, -12.907], [-8.818, 8.971, -12.736], [-6.714, 10.709, -12.189], [-8.412, 6.959, -12.265], [-0.156, 1.573, -12.257], [-5.961, 5.391, -12.225], [-0.998, 6.734, -11.971], [1.813, 3.429, -11.205], [-6.824, 7.826, -11.151], [-4.062, 7.145, -11.216], [-1.18, 3.996, -11.072], [0.58, 5.548, -10.695], [-3.709, 4.779, -10.602], [-7.902, 5.642, -10.532], [-7.8, 9.79, -10.276], [-0.05, 2.054, -10.053], [-2.0, 7.968, -9.682], [-1.905, 5.519, -9.207], [-5.645, 6.457, -9.506], [-5.81, 9.743, -8.942], [-1.977, 1.952, -8.762], [-9.624, 9.714, -8.805], [-1.95, 3.912, -7.476], [-5.744, 7.802, -7.566], [-9.591, 7.749, -7.502], [1.905, 3.885, -7.408], [-5.759, 3.706, -7.471], [3.87, 3.856, -6.118], [-3.847, 7.68, -6.156], [-7.659, 7.69, -6.16], [-0.033, 3.852, -6.102], [-3.861, 3.844, -6.121], [0.0, 1.923, -4.76], [-7.693, 5.77, -4.76], [-7.693, 9.616, -4.76], [0.0, 5.77, -4.76], [-3.846, 5.77, -4.76], [-5.77, 9.616, -3.4], [-1.923, 5.77, -3.4], [-5.77, 5.77, -3.4], [1.923, 1.923, -3.4], [-1.923, 1.923, -3.4], [-9.616, 7.693, -2.04], [-1.923, 7.693, -2.04], [-5.77, 7.693, -2.04], [1.923, 3.846, -2.04], [-1.923, 3.846, -2.04], [-3.846, 7.693, -0.68], [0.0, 3.846, -0.68], [-3.846, 3.846, -0.68], [-7.693, 7.693, -0.68], [3.846, 3.846, -0.68], [-7.693, 5.77, 0.68], [0.0, 5.77, 0.68], [-3.846, 5.77, 0.68], [-7.693, 9.616, 0.68], [0.0, 1.923, 0.68], [-1.923, 5.77, 2.04], [1.923, 1.923, 2.04], [-1.923, 1.923, 2.04], [-5.77, 5.77, 2.04], [-5.77, 9.616, 2.04], [-1.923, 7.693, 3.4], [1.923, 3.846, 3.4], [-1.923, 3.846, 3.4], [-5.77, 7.693, 3.4], [-9.616, 7.693, 3.4], [0.0, 3.846, 4.76], [-7.693, 7.693, 4.76], [3.846, 3.846, 4.76], [-3.846, 3.846, 4.76], [-3.846, 7.693, 4.76], [-0.013, 5.78, 6.131], [-7.684, 9.611, 6.116], [-0.024, 1.915, 6.101], [-3.823, 5.779, 6.136], [-7.697, 5.761, 6.136], [-9.636, 9.568, 7.422], [-5.754, 5.75, 7.48], [-1.933, 1.92, 7.481], [-5.778, 9.597, 7.516], [-1.911, 5.823, 7.542], [1.895, 3.773, 8.761], [-1.904, 3.858, 8.842], [-5.817, 7.636, 8.864], [-9.631, 7.705, 8.854], [-5.745, 3.914, 8.962], [-3.928, 7.869, 10.194], [-7.771, 11.43, 10.147], [0.038, 3.764, 10.205], [-3.734, 3.85, 10.301], [-7.724, 7.714, 10.253], [-0.485, 1.786, 11.439], [0.213, 5.7, 11.524], [-7.552, 9.599, 11.636], [-8.176, 5.906, 11.67], [1.688, 2.679, 12.227], [-3.293, 5.166, 12.25], [-3.268, 7.503, 12.386], [-2.051, 1.868, 13.296], [0.714, 0.729, 13.342], [-1.102, 5.762, 13.508], [-5.18, 4.53, 13.582], [-6.024, 9.933, 13.413], [-7.105, 6.118, 13.81], [-8.471, 8.554, 13.966], [-5.157, 7.53, 13.909], [0.522, 3.734, 13.974], [-3.054, 4.048, 14.675], [2.883, 3.55, 14.708], [-3.046, 7.405, 15.091], [0.472, 5.866, 15.174], [-8.516, 7.132, 15.487], [0.852, 1.73, 15.504], [-5.018, 5.592, 15.747], [-6.385, 7.976, 15.858], [-0.558, 4.104, 15.944], [-8.498, 9.546, 15.982], [-2.871, 5.64, 16.172], [-1.875, 1.742, 16.532], [-6.586, 10.551, 16.486], [-0.921, 6.628, 16.64], [-7.743, 5.679, 16.71], [-5.996, 6.699, 17.58], [-0.232, 2.857, 17.626], [-8.443, 8.24, 17.634], [-2.647, 4.348, 17.742], [1.959, 3.061, 17.6], [-3.797, 6.91, 17.792], [0.267, 0.92, 18.315], [-5.495, 4.777, 18.444], [-9.837, 6.873, 18.559], [-4.051, 3.046, 18.653], [-5.727, 8.569, 18.713], [0.091, 4.73, 18.717], [-7.388, 6.402, 19.426], [-1.592, 2.504, 19.401], [-3.396, 8.074, 19.58], [2.376, 4.161, 19.462], [-1.888, 6.246, 19.77], [-7.715, 10.102, 19.649], [-3.56, 4.1, 20.445], [-9.394, 7.939, 20.388], [-4.71, 6.67, 20.518], [1.026, 2.81, 20.444], [-7.231, 8.24, 20.63], [-1.408, 4.335, 20.622], [-5.433, 9.168, 21.442], [0.349, 5.309, 21.448], [-6.332, 4.517, 21.478], [-0.63, 0.638, 21.424], [-4.578, 5.515, 22.274], [1.184, 1.52, 22.099], [-7.08, 7.011, 22.364], [-1.322, 3.149, 22.389], [-8.252, 9.51, 22.329], [-2.422, 5.642, 22.445]]}, "structure_relaxed_in_r2scan": {"lattice_angstrom": [[3.846, 3.846, 0.0], [-11.539, 7.693, 0.0], [-3.18, 3.954, 37.418]], "species": ["Pd", "Pd", "B", "Pd", "Pd", "B", "B", "Pd", "B", "Pd", "Pd", "Pd", "Pd", "B", "Pd", "Pd", "Pd", "Pd", "Pd", "Pd", "Pd", "Si", "Si", "Si", "Si", "Si", "Pd", "Si", "Si", "Si", "Si", "Si", "Si", "Si", "Si", "Si", "Si", "Si", "Si", "Si", "Si", "Si", "Si", "Si", "Si", "Si", "Si", "Si", "Si", "Si", "Si", "Si", "Si", "Si", "Si", "Si", "Si", "Si", "Si", "Si", "Si", "Si", "Si", "Si", "Si", "Si", "Si", "Si", "Si", "Si", "Si", "Si", "Si", "Si", "Si", "Si", "Si", "Si", "Si", "Si", "Si", "Si", "Si", "Si", "Si", "Si", "Si", "Si", "Si", "Si", "Si", "Si", "Si", "Si", "Si", "Si", "Si", "Si", "Si", "Si", "Si", "Si", "Si", "Si", "Si", "Si", "Pd", "Si", "Pd", "Pd", "Si", "Pd", "Si", "Pd", "Pd", "Pd", "Si", "Si", "Pd", "Pd", "Pd", "B", "B", "Pd", "Pd", "Pd", "Pd", "B", "B", "Pd", "Pd", "Pd", "Pd", "B", "B", "Pd", "Pd", "Pd", "Pd", "Pd", "Pd", "B", "B", "Pd", "Pd", "Pd", "Pd", "B", "B", "Pd", "Pd", "Pd", "Pd", "Pd", "Pd", "B", "B", "Pd", "Pd", "Pd", "Pd", "B", "B", "Pd", "Pd", "Pd", "Pd"], "cartesian_positions_angstrom": [[2.832, 3.53, -14.271], [-2.929, 7.342, -14.196], [-7.141, 9.371, -14.04], [-1.091, 3.545, -13.941], [-7.053, 7.131, -13.993], [-1.403, 5.707, -13.953], [0.999, 3.051, -13.263], [-4.993, 8.891, -13.241], [-4.749, 6.705, -13.28], [1.022, 5.215, -13.158], [-3.193, 4.969, -12.892], [-8.906, 8.849, -12.876], [-6.813, 10.608, -12.233], [-8.491, 6.892, -12.272], [-0.169, 1.532, -12.274], [-5.962, 5.325, -12.212], [-0.971, 6.694, -12.001], [1.843, 3.322, -11.241], [-6.91, 7.788, -11.211], [-4.104, 7.14, -11.25], [-1.107, 3.999, -11.112], [0.66, 5.498, -10.727], [-3.794, 4.76, -10.596], [-7.899, 5.616, -10.488], [-7.743, 9.76, -10.227], [-0.03, 2.082, -10.061], [-2.042, 7.876, -9.661], [-1.927, 5.431, -9.299], [-5.703, 6.424, -9.531], [-5.783, 9.746, -8.889], [-1.945, 1.939, -8.759], [-9.605, 9.739, -8.799], [-1.934, 3.906, -7.476], [-5.753, 7.784, -7.572], [-9.584, 7.767, -7.498], [1.916, 3.888, -7.392], [-5.756, 3.673, -7.437], [3.878, 3.861, -6.114], [-3.861, 7.682, -6.152], [-7.656, 7.695, -6.153], [-0.023, 3.853, -6.096], [-3.839, 3.847, -6.116], [0.0, 1.923, -4.76], [-7.693, 5.77, -4.76], [-7.693, 9.616, -4.76], [0.0, 5.77, -4.76], [-3.846, 5.77, -4.76], [-5.77, 9.616, -3.4], [-1.923, 5.77, -3.4], [-5.77, 5.77, -3.4], [1.923, 1.923, -3.4], [-1.923, 1.923, -3.4], [-9.616, 7.693, -2.04], [-1.923, 7.693, -2.04], [-5.77, 7.693, -2.04], [1.923, 3.846, -2.04], [-1.923, 3.846, -2.04], [-3.846, 7.693, -0.68], [0.0, 3.846, -0.68], [-3.846, 3.846, -0.68], [-7.693, 7.693, -0.68], [3.846, 3.846, -0.68], [-7.693, 5.77, 0.68], [0.0, 5.77, 0.68], [-3.846, 5.77, 0.68], [-7.693, 9.616, 0.68], [0.0, 1.923, 0.68], [-1.923, 5.77, 2.04], [1.923, 1.923, 2.04], [-1.923, 1.923, 2.04], [-5.77, 5.77, 2.04], [-5.77, 9.616, 2.04], [-1.923, 7.693, 3.4], [1.923, 3.846, 3.4], [-1.923, 3.846, 3.4], [-5.77, 7.693, 3.4], [-9.616, 7.693, 3.4], [0.0, 3.846, 4.76], [-7.693, 7.693, 4.76], [3.846, 3.846, 4.76], [-3.846, 3.846, 4.76], [-3.846, 7.693, 4.76], [-0.015, 5.78, 6.122], [-7.682, 9.612, 6.107], [-0.021, 1.919, 6.099], [-3.829, 5.78, 6.127], [-7.704, 5.755, 6.128], [-9.626, 9.598, 7.415], [-5.763, 5.751, 7.465], [-1.937, 1.927, 7.463], [-5.78, 9.587, 7.503], [-1.917, 5.823, 7.52], [1.904, 3.809, 8.769], [-1.916, 3.862, 8.811], [-5.833, 7.625, 8.859], [-9.628, 7.704, 8.798], [-5.756, 3.91, 8.933], [-3.933, 7.88, 10.174], [-7.727, 11.509, 10.105], [0.009, 3.77, 10.154], [-3.756, 3.836, 10.266], [-7.761, 7.698, 10.23], [-0.195, 1.838, 11.482], [0.228, 5.685, 11.472], [-7.592, 9.635, 11.492], [-8.214, 5.876, 11.643], [1.859, 2.335, 12.683], [-3.287, 5.142, 12.21], [-3.191, 7.454, 12.347], [-1.974, 1.746, 13.154], [0.717, 0.476, 13.56], [-1.114, 5.735, 13.448], [-5.173, 4.497, 13.578], [-6.101, 9.719, 13.346], [-7.134, 6.025, 13.792], [-8.592, 8.175, 14.675], [-5.126, 7.26, 13.735], [0.437, 3.756, 13.943], [-3.028, 3.898, 14.522], [2.767, 3.636, 14.945], [-3.038, 7.372, 15.113], [0.502, 5.763, 15.122], [-8.88, 6.153, 15.277], [0.715, 1.817, 15.611], [-4.923, 5.482, 15.766], [-5.953, 8.035, 15.802], [-0.682, 4.14, 15.941], [-8.669, 9.638, 16.181], [-2.74, 5.531, 16.03], [-2.01, 1.798, 16.684], [-6.657, 10.519, 16.571], [-0.89, 6.655, 16.678], [-7.57, 5.757, 16.782], [-5.886, 6.817, 17.608], [-0.245, 2.835, 17.57], [-8.326, 8.275, 17.673], [-2.686, 4.447, 17.798], [1.919, 3.068, 17.752], [-3.726, 6.966, 17.786], [0.267, 0.924, 18.355], [-5.451, 4.854, 18.489], [-9.758, 6.957, 18.59], [-3.999, 3.029, 18.69], [-5.586, 8.67, 18.747], [-0.016, 4.699, 18.758], [-7.294, 6.519, 19.507], [-1.66, 2.486, 19.417], [-3.417, 8.182, 19.562], [2.414, 4.166, 19.55], [-1.885, 6.311, 19.81], [-7.635, 10.14, 19.736], [-3.559, 4.156, 20.467], [-9.365, 8.028, 20.414], [-4.66, 6.72, 20.565], [1.007, 2.856, 20.506], [-7.205, 8.309, 20.746], [-1.401, 4.359, 20.583], [-5.391, 9.223, 21.491], [0.322, 5.371, 21.473], [-6.317, 4.57, 21.479], [-0.635, 0.67, 21.477], [-4.645, 5.631, 22.382], [1.204, 1.554, 22.136], [-7.038, 7.046, 22.434], [-1.359, 3.225, 22.382], [-8.222, 9.522, 22.41], [-2.453, 5.734, 22.473]]}}, {"contact_face": "(20-1)", "contact_strains_percent": [3.2, -2.9], "area_angstrom2": 118.4, "formula": "B30Pd91Si133", "electron_barrier_eV": 0.6, "hole_barrier_eV": 0.52, "interface_energy_J_per_m2": 0.28, "depth_of_the_deepest_atom_whose_bonding_differs_from_the_bulks_angstrom": 4.1, "k_mesh": [4, 4, 1], "largest_force_eV_per_angstrom": 0.062, "relaxation_settled": true, "thickest_mixed_layer_angstrom": 2.8, "contact_atoms": 121, "contact_atoms_over_3.6_angstrom_from_the_semiconductors": 62, "structure_from_the_learned_potential": {"lattice_angstrom": [[7.693, 7.693, 0.0], [-7.693, 7.693, 0.0], [3.894, 0.333, 35.201]], "species": ["B", "B", "B", "Pd", "Pd", "Pd", "Pd", "Pd", "Pd", "Pd", "Pd", "Pd", "B", "B", "B", "Pd", "Pd", "B", "Pd", "Pd", "B", "Pd", "B", "Pd", "Si", "Si", "Pd", "Pd", "Pd", "Pd", "Pd", "Pd", "Pd", "Pd", "Pd", "Si", "Si", "Pd", "Si", "Si", "Si", "Pd", "Si", "Pd", "Pd", "Si", "Si", "Si", "Si", "Si", "Si", "Si", "Si", "Si", "Si", "Si", "Si", "Si", "Si", "Si", "Si", "Si", "Si", "Si", "Si", "Si", "Si", "Si", "Si", "Si", "Si", "Si", "Si", "Si", "Si", "Si", "Si", "Si", "Si", "Si", "Si", "Si", "Si", "Si", "Si", "Si", "Si", "Si", "Si", "Si", "Si", "Si", "Si", "Si", "Si", "Si", "Si", "Si", "Si", "Si", "Si", "Si", "Si", "Si", "Si", "Si", "Si", "Si", "Si", "Si", "Si", "Si", "Si", "Si", "Si", "Si", "Si", "Si", "Si", "Si", "Si", "Si", "Si", "Si", "Si", "Si", "Si", "Si", "Si", "Si", "Si", "Si", "Si", "Si", "Si", "Si", "Si", "Si", "Si", "Si", "Si", "Si", "Si", "Si", "Si", "Si", "Si", "Si", "Si", "Si", "Si", "Si", "Si", "Si", "Si", "Si", "Si", "Pd", "Si", "Si", "Si", "Si", "Si", "Si", "Si", "Pd", "Si", "Pd", "Si", "Si", "Si", "Pd", "Pd", "Pd", "Pd", "Pd", "Si", "Pd", "Pd", "Pd", "Pd", "Si", "Pd", "Pd", "Pd", "B", "B", "B", "B", "Pd", "Pd", "Pd", "B", "B", "Pd", "Pd", "Pd", "Pd", "Pd", "Pd", "Pd", "Pd", "Pd", "B", "B", "Pd", "Pd", "Pd", "B", "Pd", "Pd", "Pd", "B", "B", "B", "Pd", "Pd", "Pd", "Pd", "Pd", "Pd", "Pd", "Pd", "Pd", "B", "B", "B", "Pd", "Pd", "Pd", "Pd", "Pd", "Pd", "B", "B", "B", "Pd", "Pd", "Pd", "Pd", "Pd", "Pd", "Pd", "Pd", "Pd", "B", "B", "B", "Pd", "Pd", "Pd", "Pd", "Pd", "Pd"], "cartesian_positions_angstrom": [[3.48, 4.504, -16.013], [-1.545, 4.76, -15.882], [1.076, 12.582, -15.795], [-0.982, 9.178, -15.536], [-0.964, 2.708, -15.334], [1.505, 1.554, -15.293], [-0.841, 11.864, -15.286], [1.808, 10.506, -15.295], [4.115, 9.114, -15.325], [-3.498, 4.386, -15.161], [1.556, 4.361, -15.214], [-3.461, 10.356, -15.099], [6.034, 8.324, -15.203], [-4.337, 8.334, -15.025], [0.935, 8.563, -15.002], [-0.048, 14.522, -14.839], [2.278, 7.07, -14.475], [-1.729, 13.37, -14.182], [-2.66, 7.961, -13.777], [3.998, 5.014, -13.801], [3.522, 10.618, -13.883], [-1.094, 5.015, -13.789], [-1.814, 10.066, -13.756], [1.439, 12.457, -13.486], [0.049, 7.033, -13.452], [0.452, 3.076, -13.43], [-5.487, 7.506, -13.223], [5.448, 7.494, -13.324], [0.166, 9.446, -13.081], [-2.424, 2.81, -12.746], [-1.362, 11.916, -12.626], [-3.542, 5.545, -12.629], [-5.057, 10.131, -12.582], [2.9, 9.069, -12.535], [1.392, 5.056, -12.451], [0.114, 14.238, -12.417], [3.298, 6.731, -12.184], [-0.158, 1.26, -12.129], [-3.625, 11.73, -11.586], [-3.85, 7.746, -11.608], [3.062, 11.453, -11.659], [-2.116, 9.547, -11.538], [0.652, 11.445, -11.343], [0.92, 7.385, -11.248], [5.039, 7.802, -10.674], [0.14, 5.152, -10.268], [0.065, 9.406, -10.301], [-0.046, 2.644, -10.234], [-3.808, 5.758, -10.255], [-4.094, 9.686, -10.21], [3.691, 9.68, -10.226], [0.031, 13.422, -10.208], [3.856, 5.734, -10.006], [-1.834, 5.688, -8.979], [-1.947, 2.014, -8.942], [-1.957, 9.605, -8.95], [1.759, 2.014, -8.812], [-5.725, 5.823, -8.879], [1.882, 5.715, -8.762], [1.866, 9.568, -8.783], [-1.843, 13.498, -8.802], [-1.903, 7.65, -7.6], [5.804, 7.771, -7.508], [-1.902, 11.508, -7.516], [-5.779, 7.733, -7.504], [1.908, 11.566, -7.503], [-1.968, 3.871, -7.48], [1.907, 7.663, -7.436], [1.936, 3.842, -7.373], [0.012, 0.012, -6.118], [-0.034, 3.842, -6.106], [3.819, 11.546, -6.118], [-3.818, 7.695, -6.169], [-3.804, 11.533, -6.102], [3.868, 7.695, -6.132], [-0.032, 7.69, -6.128], [0.002, 11.538, -6.129], [0.0, 1.923, -4.76], [0.0, 5.77, -4.76], [-3.846, 5.77, -4.76], [-3.846, 9.616, -4.76], [3.846, 5.77, -4.76], [3.846, 9.616, -4.76], [0.0, 9.616, -4.76], [0.0, 13.462, -4.76], [-5.77, 5.77, -3.4], [1.923, 1.923, -3.4], [-1.923, 1.923, -3.4], [-1.923, 5.77, -3.4], [-1.923, 9.616, -3.4], [5.77, 5.77, -3.4], [1.923, 5.77, -3.4], [1.923, 9.616, -3.4], [-5.77, 7.693, -2.04], [1.923, 3.846, -2.04], [-1.923, 3.846, -2.04], [-1.923, 7.693, -2.04], [-1.923, 11.539, -2.04], [5.77, 7.693, -2.04], [1.923, 7.693, -2.04], [1.923, 11.539, -2.04], [3.846, 11.539, -0.68], [-3.846, 7.693, -0.68], [0.0, 0.0, -0.68], [0.0, 3.846, -0.68], [0.0, 7.693, -0.68], [0.0, 11.539, -0.68], [3.846, 3.846, -0.68], [3.846, 7.693, -0.68], [-3.846, 5.77, 0.68], [-3.846, 9.616, 0.68], [0.0, 1.923, 0.68], [0.0, 5.77, 0.68], [0.0, 9.616, 0.68], [0.0, 13.462, 0.68], [3.846, 5.77, 0.68], [3.846, 9.616, 0.68], [-1.923, 1.923, 2.04], [-1.923, 5.77, 2.04], [1.923, 13.462, 2.04], [-5.77, 9.616, 2.04], [1.923, 5.77, 2.04], [1.923, 9.616, 2.04], [-1.923, 9.616, 2.04], [5.77, 5.77, 2.04], [-1.923, 3.846, 3.4], [-1.923, 7.693, 3.4], [-5.77, 7.693, 3.4], [1.923, 3.846, 3.4], [1.923, 7.693, 3.4], [1.923, 11.539, 3.4], [-1.923, 11.539, 3.4], [5.77, 7.693, 3.4], [0.0, 0.0, 4.76], [0.0, 3.846, 4.76], [-3.846, 3.846, 4.76], [-3.846, 7.693, 4.76], [3.846, 3.846, 4.76], [3.846, 7.693, 4.76], [0.0, 7.693, 4.76], [0.0, 11.539, 4.76], [0.012, 1.908, 6.101], [-0.04, 5.782, 6.103], [-3.792, 5.762, 6.167], [-3.809, 9.606, 6.128], [3.776, 5.77, 6.13], [3.799, 9.628, 6.137], [-0.009, 9.624, 6.115], [0.01, 13.463, 6.11], [-1.956, 13.367, 7.422], [-5.754, 9.52, 7.457], [5.76, 9.568, 7.448], [1.832, 5.819, 7.491], [-1.886, 9.509, 7.514], [1.942, 13.455, 7.511], [-1.863, 5.836, 7.579], [1.866, 9.688, 7.556], [3.815, 10.846, 8.798], [1.928, 3.799, 8.727], [-1.616, 3.84, 8.774], [5.752, 7.626, 8.793], [1.555, 7.757, 8.864], [-1.77, 11.404, 8.893], [-5.59, 7.651, 8.952], [-1.861, 7.693, 9.101], [-0.152, 13.45, 9.142], [1.658, 11.648, 9.084], [0.083, 0.745, 9.991], [3.644, 7.149, 9.884], [-3.831, 11.556, 10.03], [0.134, 3.368, 10.272], [1.544, 5.697, 10.431], [-3.814, 7.232, 10.422], [-0.017, 11.029, 10.678], [-0.017, 8.096, 10.647], [2.693, 9.211, 10.744], [-3.789, 4.895, 10.755], [-2.404, 9.524, 10.857], [-5.381, 9.665, 10.932], [-2.224, 3.07, 11.097], [5.38, 8.057, 11.216], [-1.081, 13.093, 11.277], [-1.327, 5.65, 11.313], [1.452, 13.418, 11.46], [4.093, 5.584, 11.655], [1.879, 7.578, 11.717], [-0.295, 15.551, 11.917], [-3.914, 10.872, 12.026], [-0.801, 9.64, 12.362], [3.039, 11.27, 12.515], [0.509, 3.73, 12.521], [-1.958, 11.409, 12.758], [4.572, 9.787, 12.84], [2.108, 2.413, 12.99], [-3.85, 6.258, 13.003], [1.107, 9.18, 13.095], [-6.341, 7.89, 13.125], [1.233, 6.326, 13.171], [3.572, 7.824, 13.225], [-1.41, 7.711, 13.154], [-1.177, 14.152, 13.304], [-1.097, 1.557, 13.363], [-3.744, 9.107, 13.323], [-0.726, 5.652, 13.426], [1.939, 13.494, 13.656], [3.102, 4.172, 13.834], [0.583, 11.866, 13.736], [-2.112, 4.137, 13.745], [4.493, 5.986, 13.932], [3.839, 9.949, 14.826], [1.287, 2.271, 14.901], [-1.268, 9.869, 14.824], [-2.744, 8.349, 15.116], [2.282, 8.374, 14.984], [-0.265, 0.701, 15.161], [-4.782, 4.825, 15.313], [0.308, 4.808, 15.286], [-2.169, 12.514, 15.403], [-2.078, 6.262, 15.428], [3.002, 6.233, 15.483], [0.519, 13.968, 15.484], [-4.722, 7.616, 15.48], [0.352, 7.623, 15.534], [5.436, 7.64, 15.546], [-2.788, 4.201, 15.784], [2.262, 4.164, 15.911], [-0.216, 11.779, 15.75], [-3.841, 10.266, 16.03], [1.248, 10.198, 15.906], [-1.32, 2.573, 16.044], [3.051, 8.402, 17.004], [-7.219, 8.425, 17.117], [-2.034, 8.403, 17.129], [-5.758, 6.703, 17.163], [-0.602, 6.81, 17.3], [4.519, 6.775, 17.297], [3.999, 10.989, 17.504], [1.31, 3.33, 17.621], [-1.207, 11.037, 17.624], [1.248, 12.255, 17.67], [-1.319, 4.733, 17.688], [3.788, 4.698, 17.691], [-3.779, 6.066, 17.691], [1.347, 6.097, 17.734], [-1.184, 13.836, 17.78], [2.039, 10.214, 17.838], [-0.656, 2.578, 18.058], [-3.178, 10.281, 18.055], [-4.63, 8.658, 18.134], [0.536, 8.659, 18.289], [5.577, 8.666, 18.264], [3.624, 6.885, 19.299], [-6.5, 6.77, 19.226], [-1.222, 6.829, 19.375]]}, "structure_relaxed_in_r2scan": {"lattice_angstrom": [[7.693, 7.693, 0.0], [-7.693, 7.693, 0.0], [3.881, 0.342, 35.192]], "species": ["B", "B", "B", "Pd", "Pd", "Pd", "Pd", "Pd", "Pd", "Pd", "Pd", "Pd", "B", "B", "B", "Pd", "Pd", "B", "Pd", "Pd", "B", "Pd", "B", "Pd", "Si", "Si", "Pd", "Pd", "Pd", "Pd", "Pd", "Pd", "Pd", "Pd", "Pd", "Si", "Si", "Pd", "Si", "Si", "Si", "Pd", "Si", "Pd", "Pd", "Si", "Si", "Si", "Si", "Si", "Si", "Si", "Si", "Si", "Si", "Si", "Si", "Si", "Si", "Si", "Si", "Si", "Si", "Si", "Si", "Si", "Si", "Si", "Si", "Si", "Si", "Si", "Si", "Si", "Si", "Si", "Si", "Si", "Si", "Si", "Si", "Si", "Si", "Si", "Si", "Si", "Si", "Si", "Si", "Si", "Si", "Si", "Si", "Si", "Si", "Si", "Si", "Si", "Si", "Si", "Si", "Si", "Si", "Si", "Si", "Si", "Si", "Si", "Si", "Si", "Si", "Si", "Si", "Si", "Si", "Si", "Si", "Si", "Si", "Si", "Si", "Si", "Si", "Si", "Si", "Si", "Si", "Si", "Si", "Si", "Si", "Si", "Si", "Si", "Si", "Si", "Si", "Si", "Si", "Si", "Si", "Si", "Si", "Si", "Si", "Si", "Si", "Si", "Si", "Si", "Si", "Si", "Si", "Si", "Si", "Si", "Si", "Pd", "Si", "Si", "Si", "Si", "Si", "Si", "Si", "Pd", "Si", "Pd", "Si", "Si", "Si", "Pd", "Pd", "Pd", "Pd", "Pd", "Si", "Pd", "Pd", "Pd", "Pd", "Si", "Pd", "Pd", "Pd", "B", "B", "B", "B", "Pd", "Pd", "Pd", "B", "B", "Pd", "Pd", "Pd", "Pd", "Pd", "Pd", "Pd", "Pd", "Pd", "B", "B", "Pd", "Pd", "Pd", "B", "Pd", "Pd", "Pd", "B", "B", "B", "Pd", "Pd", "Pd", "Pd", "Pd", "Pd", "Pd", "Pd", "Pd", "B", "B", "B", "Pd", "Pd", "Pd", "Pd", "Pd", "Pd", "B", "B", "B", "Pd", "Pd", "Pd", "Pd", "Pd", "Pd", "Pd", "Pd", "Pd", "B", "B", "B", "Pd", "Pd", "Pd", "Pd", "Pd", "Pd"], "cartesian_positions_angstrom": [[3.49, 4.522, -16.006], [-1.547, 4.742, -15.878], [1.104, 12.568, -15.795], [-0.998, 9.185, -15.538], [-0.948, 2.696, -15.305], [1.536, 1.537, -15.305], [-0.819, 11.879, -15.275], [1.8, 10.503, -15.275], [4.124, 9.117, -15.332], [-3.505, 4.386, -15.134], [1.568, 4.329, -15.213], [-3.473, 10.372, -15.103], [6.034, 8.308, -15.193], [-4.294, 8.304, -15.037], [0.9, 8.536, -15.017], [-0.04, 14.543, -14.835], [2.287, 7.082, -14.46], [-1.712, 13.388, -14.145], [-2.642, 8.005, -13.746], [4.028, 5.031, -13.785], [3.491, 10.597, -13.893], [-1.094, 5.024, -13.797], [-1.825, 10.09, -13.761], [1.46, 12.496, -13.477], [0.036, 7.041, -13.474], [0.445, 3.08, -13.405], [-5.465, 7.518, -13.205], [5.443, 7.522, -13.294], [0.146, 9.467, -13.073], [-2.453, 2.784, -12.794], [-1.326, 11.929, -12.584], [-3.51, 5.576, -12.607], [-5.052, 10.166, -12.597], [2.863, 9.062, -12.502], [1.399, 5.086, -12.485], [0.103, 14.268, -12.421], [3.275, 6.724, -12.16], [-0.161, 1.266, -12.137], [-3.613, 11.728, -11.582], [-3.845, 7.758, -11.587], [3.141, 11.45, -11.653], [-2.083, 9.564, -11.453], [0.745, 11.389, -11.372], [0.81, 7.372, -11.272], [4.965, 7.791, -10.638], [0.143, 5.113, -10.285], [0.084, 9.397, -10.284], [-0.064, 2.627, -10.217], [-3.786, 5.748, -10.238], [-4.128, 9.661, -10.21], [3.701, 9.709, -10.173], [0.024, 13.349, -10.238], [3.852, 5.702, -9.978], [-1.81, 5.696, -8.979], [-1.943, 2.014, -8.915], [-1.972, 9.617, -8.943], [1.742, 2.005, -8.801], [-5.725, 5.805, -8.896], [1.874, 5.699, -8.754], [1.87, 9.562, -8.757], [-1.835, 13.509, -8.808], [-1.909, 7.66, -7.599], [5.815, 7.77, -7.5], [-1.902, 11.519, -7.518], [-5.783, 7.72, -7.511], [1.898, 11.563, -7.499], [-1.97, 3.883, -7.469], [1.904, 7.647, -7.428], [1.936, 3.834, -7.361], [0.017, 0.008, -6.113], [-0.036, 3.843, -6.101], [3.812, 11.55, -6.119], [-3.825, 7.69, -6.172], [-3.801, 11.533, -6.101], [3.868, 7.691, -6.135], [-0.038, 7.691, -6.126], [-0.004, 11.54, -6.124], [0.0, 1.923, -4.76], [0.0, 5.77, -4.76], [-3.846, 5.77, -4.76], [-3.846, 9.616, -4.76], [3.846, 5.77, -4.76], [3.846, 9.616, -4.76], [0.0, 9.616, -4.76], [0.0, 13.462, -4.76], [-5.77, 5.77, -3.4], [1.923, 1.923, -3.4], [-1.923, 1.923, -3.4], [-1.923, 5.77, -3.4], [-1.923, 9.616, -3.4], [5.77, 5.77, -3.4], [1.923, 5.77, -3.4], [1.923, 9.616, -3.4], [-5.77, 7.693, -2.04], [1.923, 3.846, -2.04], [-1.923, 3.846, -2.04], [-1.923, 7.693, -2.04], [-1.923, 11.539, -2.04], [5.77, 7.693, -2.04], [1.923, 7.693, -2.04], [1.923, 11.539, -2.04], [3.846, 11.539, -0.68], [-3.846, 7.693, -0.68], [0.0, 0.0, -0.68], [0.0, 3.846, -0.68], [0.0, 7.693, -0.68], [0.0, 11.539, -0.68], [3.846, 3.846, -0.68], [3.846, 7.693, -0.68], [-3.846, 5.77, 0.68], [-3.846, 9.616, 0.68], [0.0, 1.923, 0.68], [0.0, 5.77, 0.68], [0.0, 9.616, 0.68], [0.0, 13.462, 0.68], [3.846, 5.77, 0.68], [3.846, 9.616, 0.68], [-1.923, 1.923, 2.04], [-1.923, 5.77, 2.04], [1.923, 13.462, 2.04], [-5.77, 9.616, 2.04], [1.923, 5.77, 2.04], [1.923, 9.616, 2.04], [-1.923, 9.616, 2.04], [5.77, 5.77, 2.04], [-1.923, 3.846, 3.4], [-1.923, 7.693, 3.4], [-5.77, 7.693, 3.4], [1.923, 3.846, 3.4], [1.923, 7.693, 3.4], [1.923, 11.539, 3.4], [-1.923, 11.539, 3.4], [5.77, 7.693, 3.4], [0.0, 0.0, 4.76], [0.0, 3.846, 4.76], [-3.846, 3.846, 4.76], [-3.846, 7.693, 4.76], [3.846, 3.846, 4.76], [3.846, 7.693, 4.76], [0.0, 7.693, 4.76], [0.0, 11.539, 4.76], [0.003, 1.91, 6.094], [-0.038, 5.779, 6.099], [-3.807, 5.764, 6.17], [-3.801, 9.613, 6.119], [3.785, 5.772, 6.127], [3.8, 9.624, 6.132], [0.002, 9.63, 6.114], [0.014, 13.466, 6.108], [-1.962, 13.363, 7.421], [-5.753, 9.55, 7.431], [5.761, 9.542, 7.447], [1.841, 5.839, 7.494], [-1.874, 9.493, 7.508], [1.94, 13.499, 7.546], [-1.872, 5.828, 7.57], [1.868, 9.69, 7.568], [3.827, 10.885, 8.711], [1.913, 3.814, 8.719], [-1.577, 3.823, 8.738], [5.759, 7.625, 8.811], [1.546, 7.768, 8.888], [-1.796, 11.402, 8.86], [-5.558, 7.723, 8.941], [-1.834, 7.674, 9.076], [-0.181, 13.36, 9.131], [1.69, 11.672, 9.148], [0.089, 0.689, 10.036], [3.646, 7.141, 9.919], [-3.833, 11.509, 10.006], [0.132, 3.396, 10.278], [1.544, 5.712, 10.445], [-3.78, 7.216, 10.399], [0.007, 10.99, 10.698], [-0.045, 8.083, 10.67], [2.653, 9.244, 10.69], [-3.81, 4.878, 10.727], [-2.422, 9.518, 10.871], [-5.336, 9.612, 10.932], [-2.24, 3.088, 11.067], [5.355, 8.114, 11.239], [-1.029, 13.071, 11.3], [-1.333, 5.641, 11.366], [1.474, 13.397, 11.417], [4.09, 5.535, 11.646], [1.882, 7.593, 11.703], [-0.317, 15.516, 11.943], [-3.921, 10.885, 12.053], [-0.781, 9.62, 12.378], [3.058, 11.274, 12.517], [0.528, 3.726, 12.529], [-1.935, 11.401, 12.772], [4.586, 9.798, 12.846], [2.119, 2.403, 12.982], [-3.853, 6.252, 12.995], [1.115, 9.185, 13.102], [-6.34, 7.847, 13.137], [1.19, 6.325, 13.165], [3.555, 7.808, 13.197], [-1.431, 7.731, 13.167], [-1.207, 14.135, 13.318], [-1.07, 1.552, 13.36], [-3.741, 9.105, 13.337], [-0.758, 5.683, 13.496], [1.956, 13.499, 13.681], [3.124, 4.16, 13.864], [0.606, 11.872, 13.72], [-2.094, 4.107, 13.766], [4.454, 5.985, 13.942], [3.825, 9.918, 14.82], [1.277, 2.273, 14.885], [-1.261, 9.885, 14.838], [-2.743, 8.366, 15.121], [2.266, 8.385, 14.999], [-0.261, 0.66, 15.143], [-4.757, 4.802, 15.304], [0.312, 4.814, 15.31], [-2.188, 12.517, 15.415], [-2.08, 6.268, 15.414], [2.968, 6.245, 15.48], [0.523, 13.936, 15.508], [-4.729, 7.602, 15.484], [0.335, 7.642, 15.53], [5.426, 7.646, 15.542], [-2.748, 4.218, 15.822], [2.259, 4.155, 15.92], [-0.228, 11.788, 15.756], [-3.835, 10.238, 16.027], [1.251, 10.226, 15.902], [-1.335, 2.549, 16.038], [3.04, 8.402, 17.017], [-7.211, 8.419, 17.093], [-2.047, 8.392, 17.137], [-5.747, 6.72, 17.182], [-0.615, 6.791, 17.266], [4.503, 6.762, 17.265], [3.983, 10.966, 17.482], [1.294, 3.33, 17.627], [-1.204, 11.028, 17.604], [1.258, 12.266, 17.703], [-1.324, 4.709, 17.68], [3.764, 4.68, 17.677], [-3.769, 6.062, 17.685], [1.338, 6.124, 17.767], [-1.204, 13.838, 17.771], [2.007, 10.217, 17.849], [-0.654, 2.577, 18.046], [-3.175, 10.29, 18.061], [-4.642, 8.655, 18.132], [0.513, 8.68, 18.265], [5.576, 8.677, 18.257], [3.656, 6.876, 19.286], [-6.528, 6.79, 19.243], [-1.248, 6.834, 19.349]]}}], "notes_on_the_results": {"notes": ["the chemical potentials given are in the middle of the range that the two crystals allow; the search could add or remove atoms at those, as if from a reservoir, and the interface energy includes what that gained; had the two crystals been their only source, with pure elements left over, the same cells would give about 0.3 J/m², or less if those elements reacted in turn", "in all of its cells the two crystals have mixed, so the interface isn't abrupt: the barrier there is that of the mixed layer found, and not of the contact's own crystal and face, and the interface energy includes the heat of that reaction, as far as this thin cell and short search let it go"]}, "run_times": ["structure search with the learned potential PET-MAD, 3 runs (167 to 254 atoms): 803 to 1,825 s each on 16 vCPUs (AMD EPYC).", "r²SCAN relaxation in our DFT code, 3 runs (167 to 254 atoms): 311 to 656 s each on 16 vCPUs (AMD EPYC, Intel Xeon).", "r²SCAN single point in our DFT code (248 atoms): 682 s on 60 vCPUs (AMD EPYC).", "r²SCAN single point in our DFT code (167 atoms): 163 s on 16 vCPUs (AMD EPYC).", "r²SCAN single point in our DFT code (254 atoms): 423 s on 60 vCPUs (AMD EPYC)."]}